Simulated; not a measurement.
{"formula": "C13H10Cl2O3S", "space_group": "P-1", "property": "band gap under pressure", "method": {"name": "r²SCAN+rVV10, from cells of slightly less and more volume with the shape and atoms relaxed, at 0 K", "program": "dft", "known_error": "In our tests of r²SCAN on nine mostly stiff crystals without moments, the gap's dE/d ln V was on average 1.0 eV from the measured one and its dE/dP 7 meV per GPa, though a soft crystal's error per GPa can be many times that."}, "notes": ["Its molecules, chains or layers are only weakly bound to one another, so the modulus, and any slope per GPa, is rough.", "The remaining notes are on the crystal's structure and ground state.", "In a crystal of molecules, the gap in r²SCAN+rVV10 was typically 35 to 45% narrower than by G₀W₀ in our tests."], "caution": "Some of these results are doubtful; see the notes after them.", "values": {"gap_slope_with_pressure_meV_per_GPa": null, "gap_slope_with_log_volume_eV": null, "least_direct_gap_slope_with_log_volume_eV": null, "hydrostatic_bulk_modulus_GPa": 11.3}, "structure": {"cell": {"a": 7.712, "b": 8.33, "c": 10.471, "alpha": 99.31, "beta": 94.83, "gamma": 105}, "sites": [["C", "2i", 0.0404, 0.2664, 0.0576], ["C", "2i", 0.0476, 0.5975, 0.7459], ["C", "2i", 0.0721, 0.3287, 0.1922], ["C", "2i", 0.1147, 0.7198, 0.0139], ["C", "2i", 0.1726, 0.1892, 0.9924], ["C", "2i", 0.2005, 0.5843, 0.8202], ["C", "2i", 0.2427, 0.913, 0.4534], ["C", "2i", 0.2361, 0.6455, 0.9543], ["C", "2i", 0.2672, 0.7577, 0.4006], ["C", "2i", 0.3018, 0.9885, 0.5833], ["C", "2i", 0.3481, 0.6735, 0.4812], ["C", "2i", 0.3837, 0.9034, 0.6625], ["C", "2i", 0.4045, 0.7449, 0.612], ["H", "2i", 0.0231, 0.5497, 0.6416], ["H", "2i", 0.1165, 0.1204, 0.8937], ["H", "2i", 0.1406, 0.7697, 0.1179], ["H", "2i", 0.1924, 0.3192, 0.2483], ["H", "2i", 0.2151, 0.103, 0.0485], ["H", "2i", 0.2245, 0.7026, 0.2984], ["H", "2i", 0.2949, 0.2878, 0.986], ["H", "2i", 0.2852, 0.1114, 0.6218], ["H", "2i", 0.3554, 0.6342, 1.0106], ["H", "2i", 0.3669, 0.5512, 0.4435], ["O", "2i", 0.2588, 0.3813, 0.6235], ["O", "2i", 0.4769, 0.4531, 0.8271], ["O", "2i", 0.486, 0.6618, 0.6935], ["S", "2i", 0.3537, 0.4986, 0.7393], ["Cl", "2i", 0.1379, 0.0182, 0.3549], ["Cl", "2i", 0.4629, 0.9969, 0.8233]], "relaxed_in": "r²SCAN+rVV10", "starting_structure": "a measured one from the Crystallography Open Database"}, "ground_state": {"method": "r²SCAN+rVV10", "program": "dft", "energy_above_hull_meV_per_atom": 261, "band_gap_eV": 3.92, "magnetic_order": "none"}, "notes_on_the_results": {"notes": ["With 2% less and more volume (steps of 0.02 in ln V), and the shape and atoms relaxed, the pressure changes by +0.24 and −0.21 GPa, which is a bulk modulus of 11.3 GPa. Each 1% of volume changes a by 0.25%, b by 0.15% and c by 0.47%, and the angles too.", "The r²SCAN+rVV10 gap changes by −33 meV when squeezed and by +13 meV when stretched. Those make no single slope. The squeezed side alone gives a dE/d ln V of 1.67 eV and the stretched side 0.66, and neither counts as a result.", "The least direct gap changes by −35 meV when squeezed and by +22 meV when stretched. Those make no single slope. The squeezed side alone gives a dE/d ln V of 1.74 eV and the stretched side 1.10, and neither counts as a result."]}, "run_times": {"this_property": ["r²SCAN+rVV10 relaxation in a fixed cell, 11 runs (58 atoms, 75 k-points): from 40 s (1 step) to 3.4 min (13 steps) on 16 vCPUs, summing to 22 min.", "r²SCAN+rVV10 single point with band energies, 3 runs (58 atoms, 18 k-points): from 11 s (bands at 51 k-points) to 63 s (bands at 50 k-points) on 16 vCPUs, summing to 88 s.", "Together these used 6.3 vCPU-hours."]}}